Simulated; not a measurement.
{"formula": "EuIr2B2", "space_group": "Fddd", "property": "magnetic moments under pressure", "method": {"name": "r²SCAN, from cells of slightly less and more volume with the shape and atoms relaxed, at 0 K", "program": "dft", "known_error": "In our tests of r²SCAN on three strongly magnetic metals, the net moment's fall with pressure was within 12% of the measured one in two of them, but three times too small in YFe₂, and in 29 crystals whose d ln m/d ln V was 1 or more, another meta-GGA found no magnetic order in half, and typically differed by a factor of two in the rest."}, "notes": ["The values leave out spin–orbit coupling.", "The remaining notes are on the crystal's structure and ground state.", "r²SCAN puts Eu's filled 4f levels too high, which narrows the gap of a compound of divalent Eu or closes it, and its volume can be 5% too small. It also binds trivalent Eu too weakly, by about 0.6 eV for each Eu atom beyond its usual error, in our test against measurement.", "r²SCAN can choose the wrong magnetic order in a metal."], "caution": "The crystal's structure or ground state is in some doubt; see the notes after the results.", "values": {"log_moment_slope_with_log_volume": 0.02, "hydrostatic_bulk_modulus_GPa": 187}, "structure": {"origin_choice": 2, "cell": {"a": 6.041, "b": 9.346, "c": 10.639}, "sites": [["Eu", "8a", 0.125, 0.125, 0.125], ["Ir", "16g", 0.125, 0.125, 0.4941], ["B", "16f", 0.125, 0.4483, 0.125]], "relaxed_in": "r²SCAN", "starting_structure": "a measured one from the Crystallography Open Database"}, "ground_state": {"method": "r²SCAN", "program": "dft", "energy_above_hull_meV_per_atom": 0, "magnetic_order": "ferromagnetic"}, "notes_on_the_results": {"notes": ["With 2% less and more volume (steps of 0.02 in ln V), and the shape and atoms relaxed, in the same magnetic order, the pressure changes by +3.90 and −3.57 GPa, which is a bulk modulus of 187 GPa. Each 1% of volume changes a by 0.37%, b by 0.29% and c by 0.34%.", "The integral of the spin density's size, which is 1.40 μB per atom, changes by −0.05% when squeezed and by +0.05% when stretched, so d ln m/d ln V is 0.02. The net moment changes by −0.003 and +0.003 μB per formula unit.", "The remaining notes are on the crystal's structure and ground state.", "Spin–orbit coupling takes the ground state's density of states at the Fermi level from 0.36 to 0.61 per eV per atom. So large a change may come from a sharp peak, and is then unreliable."]}, "run_times": {"this_property": ["r²SCAN relaxation in a fixed cell, 6 runs (10 atoms, 576 k-points, spin-polarised): from 19 s (1 step) to 45 s (4 steps) on 16 vCPUs (AMD EPYC), summing to 3.2 min."]}}